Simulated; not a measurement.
{"series": "Core levels after adsorption of S on the close-packed faces of bare metals", "what_changes": "the metal", "about": "These values are gathered from the members' own records, and the series may have further members that aren't given here. A pair of members is compared in the methods that have both. The methods disagree on it if two put it in opposite orders, each by more than any stated margin, and it's otherwise too close to tell if one is within that margin. Signs are counted likewise. A percentage is null where the mean size is within the margin. Agreement between methods doesn't show that they're right.", "quantities": [{"quantity": "S 2p3/2 binding energy from the Fermi level, in eV", "methods_and_checks": ["Plane-wave PAW DFT in VASP 6.6.1, as the difference of total energies with and without a core hole, corrected on a surface for the hole's periodic images. Each functional takes the same structure, which r²SCAN+rVV10 in our DFT code relaxed, mostly from a learned potential's proposal. Each element's binding energies are tied to one measured line, so the functionals' agreement on their size shows little, and it's their changes between members that test them. The runs have a frozen core, and on our test molecules r²SCAN's 2p shifts of Al, Si, P and S were on average 6 to 7% larger than all-electron PySCF's, by up to 0.6 eV, and some metals' were off by as large a share or more. A small shift whose initial- and final-state parts nearly cancel can be off by a larger one. A member with unlike atoms of an element gives the sort that its note names. Unless the quantity names an element, that atom can be of another element from one member to the next, as the one that binds comes first. Outside metals each face has its own zero, its vacuum level, so a change of binding energy between faces includes that of their potentials, and spectra wouldn't show it as it stands. Members can differ in their site and coverage, and their own records have the known errors."], "members": [{"member": "bare Cu(111)", "note": "2p3/2 of S, bonded to 3 Cu of the surface", "r²SCAN": 160.65, "RPBE": 160.79, "PBEsol": 160.9}, {"member": "bare Mo(110)", "note": "2p3/2 of S, bonded to 4 Mo of the surface", "r²SCAN": 161.61, "RPBE": 161.71, "PBEsol": 161.8}, {"member": "bare Ru(0001)", "note": "2p3/2 of S, bonded to 3 Ru of the surface", "r²SCAN": 161.5, "RPBE": 161.6, "PBEsol": 161.7}, {"member": "bare Rh(111)", "note": "2p3/2 of S, bonded to 3 Rh of the surface", "r²SCAN": 161.56, "RPBE": 161.67, "PBEsol": 161.77}, {"member": "bare Ir(111)", "note": "2p3/2 of S, bonded to 3 Ir of the surface", "r²SCAN": 162.0, "RPBE": 162.09, "PBEsol": 162.18}], "agreement": {"margin": 0.1, "all methods": {"on_each_member's_sign": {"agree": 5, "disagree": 0}, "on_each_pair's_order": {"agree": 7, "disagree": 0, "too_close_to_tell": 3}}, "RPBE against r²SCAN": {"on_each_member's_sign": {"agree": 5, "disagree": 0}, "on_each_pair's_order": {"agree": 8, "disagree": 0, "too_close_to_tell": 2}, "mean_difference": 0.108, "mean_absolute_difference_as_percent_of_the_mean_size": 0.1, "mean_absolute_difference_in_changes_between_members_as_percent_of_their_mean_size": 3.9}, "PBEsol against r²SCAN": {"on_each_member's_sign": {"agree": 5, "disagree": 0}, "on_each_pair's_order": {"agree": 7, "disagree": 0, "too_close_to_tell": 3}, "mean_difference": 0.206, "mean_absolute_difference_as_percent_of_the_mean_size": 0.1, "mean_absolute_difference_in_changes_between_members_as_percent_of_their_mean_size": 5.7}}}, {"quantity": "shift from the substrate's own line, of a surface atom that the species has changed, in eV", "methods_and_checks": ["Plane-wave PAW DFT in VASP 6.6.1, as the difference of total energies with and without a core hole, corrected on a surface for the hole's periodic images. Each functional takes the same structure, which r²SCAN+rVV10 in our DFT code relaxed, mostly from a learned potential's proposal. Each element's binding energies are tied to one measured line, so the functionals' agreement on their size shows little, and it's their changes between members that test them. The runs have a frozen core, and on our test molecules r²SCAN's 2p shifts of Al, Si, P and S were on average 6 to 7% larger than all-electron PySCF's, by up to 0.6 eV, and some metals' were off by as large a share or more. A small shift whose initial- and final-state parts nearly cancel can be off by a larger one. A member with unlike atoms of an element gives the sort that its note names. Unless the quantity names an element, that atom can be of another element from one member to the next, as the one that binds comes first. Outside metals each face has its own zero, its vacuum level, so a change of binding energy between faces includes that of their potentials, and spectra wouldn't show it as it stands. Members can differ in their site and coverage, and their own records have the known errors."], "members": [{"member": "bare Cu(111)", "note": "2p3/2 of surface Cu bonded to 9 Cu, and to S of the species", "r²SCAN": -0.08, "RPBE": -0.07, "PBEsol": -0.06}, {"member": "bare Mo(110)", "note": "3d5/2 of surface Mo bonded to 10 Mo, and to S of the species", "r²SCAN": -0.08, "RPBE": -0.11, "PBEsol": -0.11}, {"member": "bare Ru(0001)", "note": "3d5/2 of surface Ru bonded to 9 Ru, and to S of the species", "r²SCAN": -0.26, "RPBE": -0.26, "PBEsol": -0.25}, {"member": "bare Rh(111)", "note": "3d5/2 of surface Rh bonded to 9 Rh, and to S of the species", "r²SCAN": -0.14, "RPBE": -0.16, "PBEsol": -0.18}, {"member": "bare Ir(111)", "note": "4f7/2 of surface Ir bonded to 9 Ir, and to S of the species", "r²SCAN": -0.25, "RPBE": -0.25, "PBEsol": -0.25}], "agreement": {"margin": 0.1, "all methods": {"on_each_member's_sign": {"agree": 3, "disagree": 0, "too_close_to_tell": 2}, "on_each_pair's_order": {"agree": 4, "disagree": 0, "too_close_to_tell": 6}}, "RPBE against r²SCAN": {"on_each_member's_sign": {"agree": 3, "disagree": 0, "too_close_to_tell": 2}, "on_each_pair's_order": {"agree": 4, "disagree": 0, "too_close_to_tell": 6}, "mean_difference": -0.008, "mean_absolute_difference_as_percent_of_the_mean_size": 7.4, "mean_absolute_difference_in_changes_between_members_as_percent_of_their_mean_size": 18.9}, "PBEsol against r²SCAN": {"on_each_member's_sign": {"agree": 3, "disagree": 0, "too_close_to_tell": 2}, "on_each_pair's_order": {"agree": 4, "disagree": 0, "too_close_to_tell": 6}, "mean_difference": -0.008, "mean_absolute_difference_as_percent_of_the_mean_size": 12.3, "mean_absolute_difference_in_changes_between_members_as_percent_of_their_mean_size": 30.2}}}]}